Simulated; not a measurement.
{"formula": "SrCu2F11", "space_group": "I4/mcm", "property": "phonon spectrum", "method": {"name": "harmonic phonons by finite displacements in r²SCAN", "program": "Our DFT code for the forces and phonopy 4.13 for the interpolation, with our own scripts for the force constants and sums", "known_error": "In our tests of r²SCAN, 11 of 136 crystals with a measured structure had an imaginary mode, and in 7 crystals whose lowest mode was at 20i to 73i cm⁻¹, VASP's lay within 9 cm⁻¹ of it."}, "notes": ["The force constants are from frozen waves at 4 distinct wavevectors, on a superlattice that is at least 16 Å across.", "The zone's boundary is listed only where a wave doubles the cell.", "The dispersion's lines are in the reciprocal axes of the conventional cell, and run from Γ up to the wave that doubles the primitive cell. A point with * is interpolated, which is least sure for the lowest branches, and can make a real mode imaginary. Without the LO–TO splitting, its longitudinal modes may be too low at ζ = 0, and any interpolated point is less sure.", "A negative frequency is an imaginary one.", "Wavevectors q are in the reciprocal axes of the conventional cell.", "The remaining notes are on the crystal's structure and ground state.", "DFT overbinds the F₃⁻ ion. In our test of the free ion, F⁻ and F₂ bind by 1.03 eV in CCSD(T), but by 1.76 in r²SCAN and 1.24 in HSE06. So a crystal that holds it can seem more stable than it is, by about that difference for each ion. In our tests on three salts of Br₃⁻ and I₃⁻, which are measured from the solid halogens, r²SCAN and HSE06 differed by under 0.1 eV, against 0.6 to 0.7 for those of F₃⁻.", "r²SCAN can choose the wrong magnetic order, or give one to a crystal that really has none."], "caution": "Some of these results are doubtful; see the notes after them.", "structure": {"cell": {"a": 8.954, "c": 10.492}, "sites": [["Sr", "4a", 0, 0, 0.25], ["Cu", "8h", 0.2057, 0.7057, 0], ["F", "4d", 0, 0.5, 0], ["F", "8h", 0.3579, 0.8579, 0], ["F", "32m", 0.101, 0.2054, 0.382]], "relaxed_in": "r²SCAN", "starting_structure": "a calculated one from the Alexandria database"}, "values": {"has_imaginary_modes": true, "most_imaginary_frequency_cm-1": -290, "most_imaginary_at": "q = (1/2, 1/2, 0)", "highest_frequency_cm-1": 728, "optical_frequencies_at_gamma_cm-1": [-289, -289, -30, -27, -27, -26, -26, 31, 50, 50, 68, 72, 72, 80, 80, 86, 88, 95, 95, 96, 96, 104, 115, 121, 121, 123, 129, 143, 151, 151, 156, 176, 176, 178, 178, 179, 179, 185, 189, 189, 190, 191, 191, 195, 224, 276, 276, 276, 281, 285, 291, 291, 294, 295, 295, 297, 298, 298, 301, 306, 310, 310, 312, 341, 344, 530, 533, 533, 566, 594, 594, 597, 612, 668, 672, 682, 683, 683, 683, 686, 686], "frequencies_at_zone_boundary_cm-1": {"q = (1/2, 1/2, 0)": [-290, -289, -35, -30, -29, -21, 31, 33, 36, 42, 42, 54, 60, 63, 65, 71, 78, 92, 95, 95, 100, 104, 105, 110, 110, 112, 118, 128, 129, 137, 140, 143, 147, 160, 167, 167, 170, 174, 178, 182, 186, 187, 189, 192, 197, 197, 205, 206, 277, 277, 281, 287, 287, 290, 292, 293, 295, 296, 299, 301, 301, 303, 306, 307, 310, 310, 343, 347, 531, 532, 537, 546, 593, 599, 600, 602, 675, 676, 677, 678, 683, 688, 703, 707], "q = (0, 0, 1)": [-290, -290, -54, -28, -28, 24, 29, 29, 41, 47, 47, 63, 63, 63, 82, 86, 87, 95, 101, 108, 108, 112, 112, 119, 119, 123, 124, 124, 129, 135, 135, 135, 152, 155, 155, 161, 167, 173, 173, 182, 182, 190, 190, 190, 194, 196, 196, 224, 274, 276, 276, 282, 287, 289, 290, 290, 297, 297, 302, 302, 302, 303, 303, 306, 306, 317, 340, 348, 527, 535, 536, 536, 595, 595, 595, 608, 672, 675, 676, 676, 678, 678, 723, 728], "q = (1/2, 0, 1/2)": [-287, -287, -32, -32, 33, 33, 40, 40, 42, 42, 53, 53, 59, 59, 73, 73, 83, 83, 92, 92, 97, 97, 108, 108, 115, 115, 121, 121, 135, 135, 140, 140, 156, 156, 165, 165, 172, 172, 182, 182, 184, 184, 188, 188, 197, 197, 212, 212, 274, 274, 283, 283, 288, 288, 294, 294, 295, 295, 297, 297, 302, 302, 306, 306, 312, 312, 343, 343, 532, 532, 542, 542, 595, 595, 602, 602, 674, 674, 678, 678, 684, 684, 708, 708]}, "dispersion_cm-1": {"(ζ, 0, 0)": {"ζ = 0": [-289, -289, -30, -27, -27, -26, -26, 0, 0, 0, 31, 50, 50, 68, 72, 72, 80, 80, 85, 88, 95, 95, 96, 96, 104, 115, 121, 121, 123, 129, 143, 151, 151, 156, 176, 176, 178, 178, 179, 179, 185, 189, 189, 190, 191, 191, 195, 224, 276, 276, 276, 281, 285, 291, 291, 294, 295, 295, 297, 298, 298, 301, 306, 310, 310, 312, 341, 344, 530, 533, 533, 566, 594, 594, 597, 612, 668, 671, 682, 683, 683, 683, 686, 686], "ζ = 1/2*": [-288, -288, -42, -21, -19, -19, 12, 39, 43, 51, 52, 56, 58, 66, 74, 76, 81, 90, 90, 91, 97, 98, 106, 107, 109, 111, 113, 128, 128, 131, 135, 144, 149, 163, 164, 166, 176, 176, 179, 183, 183, 186, 186, 189, 197, 198, 211, 211, 273, 274, 282, 284, 286, 290, 292, 292, 296, 297, 298, 299, 302, 303, 304, 306, 309, 313, 342, 343, 530, 533, 534, 549, 594, 596, 602, 603, 671, 674, 677, 680, 681, 682, 707, 709], "ζ = 1": [-290, -290, -54, -28, -28, 24, 29, 29, 41, 47, 47, 63, 63, 63, 82, 86, 87, 95, 101, 108, 108, 112, 112, 119, 119, 123, 124, 124, 129, 135, 135, 135, 152, 155, 155, 161, 167, 173, 173, 182, 182, 190, 190, 190, 194, 196, 196, 224, 274, 276, 276, 282, 287, 289, 290, 290, 297, 297, 302, 302, 302, 303, 303, 306, 306, 317, 340, 348, 527, 535, 536, 536, 595, 595, 595, 608, 672, 675, 676, 676, 678, 678, 723, 728]}, "(ζ, ζ, 0)": {"ζ = 0": [-289, -289, -30, -27, -27, -26, -26, 0, 0, 0, 31, 50, 50, 68, 72, 72, 80, 80, 85, 88, 95, 95, 96, 96, 104, 115, 121, 121, 123, 129, 143, 151, 151, 156, 176, 176, 178, 178, 179, 179, 185, 189, 189, 190, 191, 191, 195, 224, 276, 276, 276, 281, 285, 291, 291, 294, 295, 295, 297, 298, 298, 301, 306, 310, 310, 312, 341, 344, 530, 533, 533, 566, 594, 594, 597, 612, 668, 671, 682, 683, 683, 683, 686, 686], "ζ = 1/4*": [-289, -288, -33, -31, -26, -19, -15, 23, 31, 35, 52, 56, 61, 66, 67, 67, 80, 85, 89, 91, 95, 96, 98, 105, 106, 113, 119, 121, 123, 131, 143, 145, 147, 163, 170, 173, 174, 177, 178, 181, 184, 187, 189, 192, 196, 197, 200, 217, 273, 276, 282, 284, 286, 292, 293, 293, 294, 296, 297, 299, 300, 302, 305, 310, 310, 311, 342, 343, 531, 532, 533, 557, 594, 595, 600, 606, 669, 673, 681, 682, 684, 687, 695, 696], "ζ = 1/2": [-290, -289, -35, -30, -29, -21, 31, 33, 36, 42, 42, 54, 60, 63, 65, 71, 78, 92, 95, 95, 100, 104, 105, 110, 110, 112, 118, 128, 129, 137, 140, 143, 147, 160, 167, 167, 170, 174, 178, 182, 186, 187, 189, 192, 197, 197, 205, 206, 277, 277, 281, 287, 287, 290, 292, 293, 295, 296, 299, 301, 301, 303, 306, 307, 310, 310, 343, 347, 531, 532, 537, 546, 593, 599, 600, 602, 675, 676, 677, 678, 683, 688, 703, 707]}, "(0, 0, ζ)": {"ζ = 0": [-289, -289, -30, -27, -27, -26, -26, 0, 0, 0, 31, 50, 50, 68, 72, 72, 80, 80, 85, 88, 95, 95, 96, 96, 104, 115, 121, 121, 123, 129, 143, 151, 151, 156, 176, 176, 178, 178, 179, 179, 185, 189, 189, 190, 191, 191, 195, 224, 276, 276, 276, 281, 285, 291, 291, 294, 295, 295, 297, 298, 298, 301, 306, 310, 310, 312, 341, 344, 530, 533, 533, 566, 594, 594, 597, 612, 668, 671, 682, 683, 683, 683, 686, 686], "ζ = 1/2*": [-288, -288, -44, -12, -12, 20, 20, 27, 46, 46, 53, 56, 60, 60, 72, 86, 88, 88, 91, 94, 95, 98, 111, 111, 116, 119, 120, 120, 125, 129, 143, 143, 145, 165, 166, 166, 169, 176, 176, 180, 184, 189, 189, 190, 194, 194, 194, 225, 274, 276, 276, 280, 286, 290, 291, 291, 296, 296, 297, 297, 300, 303, 303, 309, 309, 315, 341, 347, 529, 534, 534, 550, 595, 595, 596, 605, 670, 674, 679, 679, 684, 684, 704, 710], "ζ = 1": [-290, -290, -54, -28, -28, 24, 29, 29, 41, 47, 47, 63, 63, 63, 82, 86, 87, 95, 101, 108, 108, 112, 112, 119, 119, 123, 124, 124, 129, 135, 135, 135, 152, 155, 155, 161, 167, 173, 173, 182, 182, 190, 190, 190, 194, 196, 196, 224, 274, 276, 276, 282, 287, 289, 290, 290, 297, 297, 302, 302, 302, 303, 303, 306, 306, 317, 340, 348, 527, 535, 536, 536, 595, 595, 595, 608, 672, 675, 676, 676, 678, 678, 723, 728]}}, "density_of_states": {"bin_width_cm-1": 40, "percent_of_modes": [5, 9, 12, 8, 15, 2, 3, 19, 2, 0, 0, 0, 0, 5, 3, 2, 4, 5, 0], "percent_imaginary": 5.7}, "mean_frequency_cm-1": null, "zero_point_energy_meV_per_atom": null, "vibrational_entropy_J_per_K_mol_atoms": null, "isochoric_heat_capacity_J_per_K_mol_atoms": null}, "ground_state": {"method": "r²SCAN", "program": "our DFT code", "energy_above_hull_meV_per_atom": 115, "magnetic_order": "antiferromagnetic"}, "notes_on_the_results": {"notes": ["No Born charges could be had, so the LO–TO splitting is left out near Γ, and the top of each band of modes may be too low. So may the highest frequency, and any gap between the bands may be too wide or not be real.", "There are imaginary modes at 4 of the 4 wavevectors that were calculated. The lowest calculated mode is 290i cm⁻¹ at q = (1/2, 1/2, 0). It has 99% of its kinetic energy on F, and moves the atoms mostly perpendicular to c. F moves furthest. So the crystal, as calculated, would distort at 0 K.", "The sums over the modes don't count as values, since they need every mode to be real. With every imaginary mode, which is 5.7% of all, taken as a real one of the same size, the sums over the zone give a mean frequency of 261 cm⁻¹, a zero-point energy of 48.5 meV per atom, and at 298 K an entropy of 30.3 and a heat capacity of 21.1 J/(K·mol of atoms). The lowest gap in the spectrum runs from 225 to 272 cm⁻¹.", "The forces are those of its calculated antiferromagnetic order at 0 K.", "The remaining notes are on the crystal's structure and ground state.", "Without a U, the gap in r²SCAN of a compound with moments on an open d shell can be several times too narrow."]}, "run_times": {"this_property": ["Our DFT code, r²SCAN single point, 56 runs (spin-polarised): from 23 s (28 atoms, 4×4×4 k-mesh) to 6.7 min (56 atoms, 32 k-points) on 16 vCPUs, summing to 2.3 h.", "Our DFT code, PBEsol+U single point (28 atoms, 3×3×3 k-mesh, spin-polarised): 35 s on 4 vCPUs (Intel Xeon).", "Our DFT code, PBEsol+U relaxation, 2 runs (28 atoms, spin-polarised): 93 s (6×6×6 k-mesh, 2 steps) and 4.8 min (5×5×5 k-mesh, 11 steps) on 16 vCPUs (Intel Xeon).", "Our DFT code, PBEsol+U single point with band energies (28 atoms, 6×6×6 k-mesh, bands at 95 k-points, spin-polarised): 35 s on 16 vCPUs (AMD EPYC).", "phonopy, phonon spectrum and thermal properties from given force constants (28 atoms): 3 s on 4 vCPUs (AMD EPYC).", "phonopy, phonon density of states from given force constants (28 atoms): 2 s on 4 vCPUs (AMD EPYC).", "phonopy, phonon dispersion from given force constants (28 atoms): 2 s on 4 vCPUs (AMD EPYC).", "Together these used 39 vCPU-hours."]}}